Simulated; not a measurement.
{"formula": "Sr2RhPt3Ge4", "space_group": "P-4m2", "property": "magnetic moments under pressure", "method": {"name": "r²SCAN, from cells of slightly less and more volume with the shape and atoms relaxed, at 0 K", "program": "dft", "known_error": "In our tests of r²SCAN on three strongly magnetic metals, the net moment's fall with pressure was within 12% of the measured one in two of them, but three times too small in YFe₂, and in 29 crystals whose d ln m/d ln V was 1 or more, another meta-GGA found no magnetic order in half, and typically differed by a factor of two in the rest."}, "notes": ["The values leave out spin–orbit coupling."], "caution": "Some of these results are doubtful; see the notes after them.", "values": {"log_moment_slope_with_log_volume": null, "hydrostatic_bulk_modulus_GPa": 107}, "structure": {"cell": {"a": 4.328, "c": 10.331}, "sites": [["Sr", "2g", 0, 0.5, 0.2534], ["Rh", "1a", 0, 0, 0], ["Pt", "1b", 0.5, 0.5, 0], ["Pt", "2g", 0, 0.5, 0.6263], ["Ge", "1c", 0.5, 0.5, 0.5], ["Ge", "1d", 0, 0, 0.5], ["Ge", "2g", 0, 0.5, 0.8735]], "relaxed_in": "r²SCAN", "starting_structure": "a calculated one from the Alexandria database"}, "ground_state": {"method": "r²SCAN", "program": "dft", "energy_above_hull_meV_per_atom": 13, "magnetic_order": "ferromagnetic", "kind_of_order_is_decided_in_this_method": false}, "notes_on_the_results": {"notes": ["With 2% less and more volume (steps of 0.02 in ln V), and the shape and atoms relaxed, in the same magnetic order, the pressure changes by +2.24 and −2.04 GPa, which is a bulk modulus of 107 GPa. Each 1% of volume changes a by 0.47% and c by 0.06%.", "The moments are too weak for a slope, at 0.035 μB per atom. From the squeezed cell to the stretched one, the integral of the spin density's size is 0.021, 0.035 and 0.046 μB per atom.", "Its elastic constants didn't settle whether the structure is mechanically stable, and these results are for it with its symmetry kept.", "The remaining notes are on the crystal's structure and ground state.", "The magnetic order is undecided, since the lowest states are too close to rank with confidence. DFT often gives a metal weak moments that the real one lacks, so this one's may not be real."]}, "run_times": {"this_property": ["r²SCAN relaxation in a fixed cell, 5 runs (10 atoms, 432 k-points, spin-polarised): from 29 s (2 steps) to 56 s (4 steps) on 16 vCPUs (AMD EPYC), summing to 3.5 min."]}}